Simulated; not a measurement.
{"material": "A free film of polar orthorhombic (Pca2₁) Hf0.5Zr0.5O2 with (011) faces, 3 layers of cations thick, at its crystal's own lattice, bare", "series": ["A free film of polar orthorhombic (Pca2₁) Hf0.5Zr0.5O2 with (011) faces, at its crystal's own lattice, bare. What changes is the thickness.", "A free film of a compound in the phase polar orthorhombic (Pca2₁) with (011) faces, 3 layers of cations thick, at its crystal's own lattice, bare. What changes is the compound.", "A free film of Hf0.5Zr0.5O2 with faces that come from the fluorite cube's {110}, 3 layers of cations thick, at its crystal's own lattice, bare. What changes is the phase and its face."], "method": "Plane-wave PAW DFT in VASP 6.6.1, with static nuclei and a 600 eV cutoff, on a neutral periodic film of Zr3Hf3O12 with 14 Å of vacuum and a dipole correction. It was cut from the crystal's r²SCAN+rVV10 structure (indexed on a cell of 5.248, 5.039 and 5.061 Å at 90.0°, 90.2° and 90.0°), with a face of 5.248 × 7.142 Å at 89.9°. Hf and Zr fill alternate planes, which cross the film. Energies are on a 2×1 k-mesh that is shifted off Γ. Levels are on a 2×2 one with Γ, which can miss a band's edge, and so are HSE06's energies, as differences from r²SCAN+rVV10's. One-shot HSE06 is HSE06's energy and levels on r²SCAN+rVV10's orbitals, without self-consistency. There is no vibrational energy, substrate or electrode. The learned potential PET-MAD, with an electrostatic term of ours, relaxed 948 arrangements of a face on 2 cuts between the layers of cations, with the inside held, and then 46 whole films. It also relaxed 10 starts made from the forms that like films take at another thickness or strain, in a smaller cell or in a like compound, or from its own with Hf and Zr exchanged. With steps from PET-MAD, r²SCAN+rVV10 relaxed 6 structures, and this is the lowest. The others ended +0.00, +0.05, +0.05, +0.23 and +1.13 eV from it. One that only DFT keeps may have little or no barrier against leaving its phase. No larger cell was searched, and no other phase unless this film or a like one fell into it. Every atom was free, with no symmetry. The other functionals' values are single points on that structure and on its crystal's. By our own marks, a film keeps its phase if at most a twentieth of its middle layers' bonds break, as few are new, and as vectors they lie within 0.35 Å of the crystal's on average. A bond that moves by over 1.2 Å counts as broken.", "known_errors": ["r²SCAN+rVV10's bare surface energies, as means over Wulff shapes, against 17 measured on oxides, nearly all by calorimetry on powders: 28% off on average (our mark is 25%), and 7 are too large in size; the changes between them are 79% off (mark 50%), and 37 of 49 go the right way. This missed our marks. The measurements disagree too: monoclinic ZrO2 has 3.45 J/m² by its heat of solution (Radha et al., 2009), and 1.93 by that of adsorbing water (Drazin and Castro, 2015).", "r²SCAN+rVV10's shifts of the outer atoms, against 18 from diffraction on TiO2, Al2O3, MgO and ZnO: 64% off on average (our mark is 40%), and 12 are too large in size; 16 of 18 have the right sign. This missed our marks.", "The crystals' ionisation energies in HSE06, one-shot or self-consistent, against 9 from photoemission on oxides and GaN: 7% off on average (our mark is 10%), and 3 are too large in size; the changes between them are 71% off (mark 50%), and 24 of 27 go the right way. This missed our marks.", "A search with twice the effort, from another seed, found a lower form, by over 0.02 J/m², in 0 of 40 bare films that keep their phase. The largest gain was 0.00 J/m², or 0% of their mean surface energy.", "The records give the forms so found, but a film with no such start may have missed as much.", "In PBEsol, Quantum ESPRESSO's energies for each area differ from VASP's by 1.1% on average, in 82 of our bare films.", "On average over the 306 of our bare Hf0.5Zr0.5O2 films that had both, one-shot HSE06 differs from self-consistent HSE06 by 0.2% in the energy for each area, +0.05 eV (+0.6%) in the ionisation energy and +0.13 eV (+2.4%) in the gap."], "doubts": ["Some of these results are doubtful; see the notes after them."], "thickness_at_the_crystal's_density_nm": 0.54, "r²SCAN+rVV10_phase": "Of the 17 bonds that its middle has as cut, it has broken 7, and it has made 2 new. As vectors they lie 1.02 Å from the crystal's. The coordination there is 5.3. So it has left its phase, as it was cut.", "energies": {"about": "The film's energy over that of its crystal, for the area of its two faces, so it's their mean.", "excess_energy_J_per_m2": {"r²SCAN+rVV10": 1.734, "r²SCAN": 1.488, "PBEsol": 1.397, "LDA": 1.671, "one-shot HSE06": 1.344, "HSE06": 1.34, "spread_as_percent_of_the_main_value": 23}, "the_compound's_usual_phase": "monoclinic (P2₁/c)", "the_film's_energy_over_that_phase's_crystal_meV_per_cation": {"r²SCAN+rVV10": 1390.8, "r²SCAN": 1215.2, "PBEsol": 1144.8, "LDA": 1346.5, "one-shot HSE06": 1114.0, "HSE06": 1111.8}, "its_own_crystal's_part_of_that_meV_per_cation": {"r²SCAN+rVV10": 38.7, "r²SCAN": 54.6, "PBEsol": 55.2, "LDA": 43.3, "one-shot HSE06": 66.1, "HSE06": 66.5}}, "r²SCAN+rVV10_stress": {"about": "The film's stress beyond its crystal's, as the mean of its two faces. It's positive where a face would shrink, and x is along the cell's first axis.", "excess_stress_N_per_m": {"xx": 0.54, "yy": 3.8, "xy": 0.57}}, "r²SCAN+rVV10_polarisation": {"the_crystal's_bound_charge_by_formal_charges": "0.91 e on each face of the cell (39 μC/cm²), positive on the bottom"}, "levels_eV": {"the_top's_vacuum_over_the_bottom's": {"r²SCAN+rVV10": 1.42, "r²SCAN": 1.42, "PBEsol": 1.31, "LDA": 1.31, "HSE06": 1.53}, "about_the_edges": "Against the vacuum beside each face. The film's own edges are its last filled and first empty levels, wherever in the film they lie.", "the_film's_own_edges": {"r²SCAN+rVV10": {"top": {"ionisation_energy": 7.63, "electron_affinity": 3.55}, "bottom": {"ionisation_energy": 6.21, "electron_affinity": 2.13}, "gap": 4.09}, "one-shot HSE06": {"top": {"ionisation_energy": 8.38, "electron_affinity": 3.08}, "bottom": {"ionisation_energy": 6.96, "electron_affinity": 1.66}, "gap": 5.3}, "HSE06": {"top": {"ionisation_energy": 8.38, "electron_affinity": 3.25}, "bottom": {"ionisation_energy": 6.85, "electron_affinity": 1.71}, "gap": 5.13}}}, "r²SCAN+rVV10_structure": {"about": "Coordinations are Hoppe's effective ones, with their weighted bond lengths. An anion's charge is Bader's, with its hydrogens'. A face's anions are those down to 1.2 Å under its outer layer of cations.", "space_group_within_0.05_A": "P1", "its_cut_leaves_two_like_faces": false, "the_crystal": {"coordination": 6.8, "bond_A": 2.139, "bader_charge_e": 2.67, "anions": ["4 O on 3 cations at 2.11 Å, -1.33 e", "4 O on 4 cations at 2.18 Å, -1.34 e"]}, "layers_of_cations_from_the_top": {"coordination": [4.9, 5.3, 4.7], "bond_A": [2.057, 2.094, 2.051], "bader_charge_e": [2.58, 2.63, 2.58]}, "spacings_between_them_A": [1.577, 1.773], "their_changes_from_the_crystal's_percent": [-12.1, -0.2], "each_face's_anions_and_any_foreign_ones_inside": {"top": ["3 O on 2 cations at 1.97 Å, -1.22 e", "2 O on 3 cations at 2.11 Å, -1.34 e"], "bottom": ["1 O on 2 cations at 2.02 Å, -1.30 e", "3 O on 3 cations at 2.15 Å, -1.31 e"]}, "cell_A": [[5.248, 0.0, 0.0], [0.018, 7.142, 0.0], [0.0, 0.0, 19.1]], "fractional_positions": {"O": "0.1052 0.2802 0.6331; 0.6465 0.9671 0.6069; 0.6491 0.5841 0.5918; 0.1504 0.7818 0.5843; 0.8435 0.2863 0.5209; 0.2933 0.0669 0.4895; 0.2302 0.5202 0.4893; 0.7992 0.9451 0.4788; 0.6832 0.5816 0.4472; 0.7748 0.2573 0.3821; 0.2508 0.2960 0.3805; 0.0873 0.7906 0.3669", "Hf": "0.0016 0.5009 0.5805; 0.5218 0.3125 0.4593; 0.0342 0.0475 0.4087", "Zr": "0.9816 0.0535 0.5791; 0.5117 0.7910 0.5351; 0.0113 0.5284 0.4000"}}, "notes_on_the_results": {"doubts": ["This film has left the phase that it was cut from, so its values are those of what it became, and its energy for each area isn't that phase's surface energy. "]}, "run_times": ["a crystal's r²SCAN+rVV10 relaxation in VASP, with steps from PET-MAD, 5 runs (12 to 24 atoms): 246 to 776 s each on 16 vCPUs (AMD EPYC, Intel Xeon).", "a search of the faces with the learned potential PET-MAD, 2 runs (18 atoms): 165 to 366 s each on 16 vCPUs (AMD EPYC, Intel Xeon).", "a film's r²SCAN+rVV10 relaxation in VASP, with steps from PET-MAD, 8 runs (18 atoms): 234 to 2,155 s each on 8 vCPUs (AMD EPYC, Intel Xeon).", "relaxations with the learned potential PET-MAD (18 atoms): 62 s on 8 vCPUs (AMD EPYC).", "a film's single points in VASP, in r²SCAN+rVV10, r²SCAN, PBEsol and the LDA, with Bader's charges by critic2 (18 atoms): 459 s on 8 vCPUs (AMD EPYC).", "a film's one-shot HSE06 single point in VASP, after one in r²SCAN+rVV10 (18 atoms): 139 s on 16 vCPUs (Intel Xeon).", "a film's HSE06 single point in VASP, after one in r²SCAN+rVV10 (18 atoms): 839 s on 16 vCPUs (AMD EPYC).", "a crystal's single points in VASP, in r²SCAN+rVV10, r²SCAN, PBEsol and the LDA, with Bader's charges by critic2 (12 atoms): 135 s on 8 vCPUs (AMD EPYC).", "a crystal's one-shot HSE06 single point in VASP, after one in r²SCAN+rVV10, 3 runs (12 atoms): 174 to 210 s each on 8 vCPUs (AMD EPYC).", "a crystal's HSE06 single point in VASP, after one in r²SCAN+rVV10, 3 runs (12 atoms): 929 to 1,441 s each on 32 vCPUs (AMD EPYC).", "a crystal's single points in VASP, in r²SCAN+rVV10, r²SCAN, PBEsol and the LDA, with Bader's charges by critic2, 2 runs (12 atoms): 169 to 322 s each on 16 vCPUs (AMD EPYC)."]}